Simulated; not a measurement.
{"formula": "Ca2Ag5F12", "space_group": "P-1", "property": "orbital make-up of the electronic states", "method": {"name": "r²SCAN, with Löwdin's projections of the states", "program": "our DFT code", "known_error": "In our tests on 61 crystals, our DFT code and VASP agreed within 0.05 eV on a centre and 1 point on a share nine times in ten, but another choice of orbitals often changes a share by 10 to 60% of itself, and typically moves a centre by 0.1 eV, or by 0.3 for an early metal's d and 0.7 for a metal's p."}, "notes": ["Our DFT code projects the states on free atoms' orbitals, made orthogonal by Löwdin's method, and our own script averages over energy, so counts and shares are approximate.", "A shell's centre is the mean energy of the middle 80% of its filled states, over all its element's atoms, and its marks are the means around their 10% and 90% points. Its count includes its share of the bonds, so a formally empty shell has one too.", "What a shell has below the lowest energy that is counted, as in the 2s bands of N, O and F, is left out, so its count can be short.", "Energies are from the valence-band top, and states are counted down to −12 eV. A shell may have gaps between its marks, so its centre is a mean and needn't be a level. Weight in a distant band can pull a mark far out, and the centre too.", "The shares of the highest filled and the lowest empty state are means over any states that are degenerate with them. Those within 0.3 eV can differ, since a flatter band nearby can outweigh that state.", "The rest of the states lies in shells that aren't named, such as most elements' outer s, or in no orbital, as between the atoms. Most metals' empty p shells aren't projected on, so their neighbours' counts and shares take in part of that weight.", "The empty d shell of Ca is projected on for the shares, and not for the counts.", "The d shell of Ca is wide enough to take in part of the neighbours' states, so its weight in the filled states can be too high.", "The remaining notes are on the crystal's structure and ground state.", "r²SCAN can choose the wrong magnetic order, or give one to a crystal that really has none."], "caution": "The crystal's structure or ground state is in some doubt; see the notes after the results.", "values": {"filled_shells": {"Ag 4d": {"electrons_per_atom": 9.6, "centre_eV": -2.24, "lower_mark_eV": -5.0, "upper_mark_eV": -0.7}, "F 2p": {"electrons_per_atom": 5.7, "centre_eV": -3.67, "lower_mark_eV": -5.3, "upper_mark_eV": -1.7}}, "shares_within_0.3_eV_of_the_valence_band_top_percent": {"Ag 4d": 68, "F 2p": 30, "the rest": 2}, "shares_within_0.3_eV_of_the_conduction_band_bottom_percent": {"Ag 4d": 58, "F 2p": 39, "the rest": 3}, "shares_of_the_highest_filled_state_percent": {"Ag 4d": 61, "F 2p": 37, "the rest": 2}, "shares_of_the_lowest_empty_state_percent": {"Ag 4d": 58, "F 2p": 39, "the rest": 3}, "other_spins_edge_below_the_valence_band_top_eV": 0.17, "other_spins_edge_above_the_conduction_band_bottom_eV": 0.01, "top_and_bottom_have_opposite_spins": false}, "structure": {"cell": {"a": 6.618, "b": 6.934, "c": 7.202, "alpha": 90.57, "beta": 113.52, "gamma": 114.32}, "sites": [["Ag", "1a", 0, 0, 0], ["Ag", "2i", 0.3271, 0.9497, 0.7374], ["Ag", "2i", 0.4389, 0.4347, 0.6868], ["Ca", "2i", 0.0426, 0.6093, 0.2542], ["F", "2i", 0.0597, 0.3425, 0.4608], ["F", "2i", 0.0976, 0.1278, 0.7669], ["F", "2i", 0.1807, 0.4297, 0.1061], ["F", "2i", 0.2619, 0.8816, 0.1085], ["F", "2i", 0.3655, 0.6344, 0.8408], ["F", "2i", 0.4668, 0.7481, 0.4714]], "relaxed_in": "r²SCAN", "starting_structure": "a calculated one from the Alexandria database"}, "ground_state": {"method": "r²SCAN", "program": "our DFT code", "energy_above_hull_meV_per_atom": 67, "magnetic_order": "ferrimagnetic", "kind_of_order_is_decided_in_this_method": false}, "notes_on_the_results": {"notes": ["The remaining notes are on the crystal's structure and ground state.", "The crystal's relaxation began in space group C2/m with 19 atoms in the primitive cell, and didn't keep that symmetry.", "Against the structure on which the magnetic orders were first compared, the lowest one's relaxation strains the crystal by up to 9.3% and shifts atoms by up to 1.44 Å.", "Without a U, the gap in r²SCAN of a compound with moments on an open d shell can be several times too narrow."]}, "run_times": {"this_property": ["Our DFT code, r²SCAN single point with density of states, 2 runs (38 atoms, 60 k-points, 378-point k-mesh for the density of states, spin-polarised): 6.3 to 6.4 min each on 16 vCPUs (AMD EPYC).", "Of these, the runs added for the analysis of the shells (methods run: r²SCAN) used 1.7 vCPU-hours.", "Of these, the runs added for the analysis of the band edges (methods run: r²SCAN) used 1.7 vCPU-hours.", "A calculation may also rest on runs that weren't added for it."]}}